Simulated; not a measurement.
{"formula": "BaSnGe", "space_group": "P6_3/mmc", "property": "band gap", "method": {"name": "HSE06, without phonons or spin–orbit coupling, but for the values that name the coupling", "program": "dft", "known_error": "In our tests HSE06 closed several narrow gaps, of up to 0.3 eV, and an optical one of 0.75 eV. A zero can also be false where the real crystal has a lower symmetry."}, "values": {"band_gap_eV": 0.0, "band_gap_with_spin_orbit_eV": 0.0}, "structure": {"cell": {"a": 4.454, "c": 22.261}, "sites": [["Ba", "2a", 0, 0, 0], ["Ba", "2b", 0, 0, 0.25], ["Sn", "4f", "1/3", "2/3", 0.1424], ["Ge", "4f", "1/3", "2/3", 0.5952]], "relaxed_in": "r²SCAN", "starting_structure": "a calculated one from the Alexandria database"}, "ground_state": {"method": "r²SCAN", "program": "dft", "energy_above_hull_meV_per_atom": 33, "band_gap_eV": 0.0, "band_gap_with_spin_orbit_eV": 0.0, "magnetic_order": "none"}, "notes_on_the_results": {"notes": ["The valence and conduction bands overlap, by at least 0.32 eV.", "When HSE06 is made self-consistent with spin–orbit coupling, any gap is still under 0.05 eV.", "The remaining notes are on the crystal's structure and ground state.", "Another structure of this formula, one from Alexandria in space group P3m1, lies 21 meV per atom below the crystal."]}, "run_times": {"this_property": ["HSE06 single point with band energies (12 atoms, 72 k-points, bands at 3 k-points): 75 s on 16 vCPUs (Intel Xeon).", "HSE06+SOC single point with band energies (12 atoms, 72 k-points, bands at 2 k-points): 9.7 min on 16 vCPUs (Intel Xeon).", "Together these used 2.9 vCPU-hours."]}}